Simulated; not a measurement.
{"reaction": "[TeOF₃(OH)₂]⁻ + HF ⇌ [TeOF₄(OH)]⁻ + H₂O", "what": "Exchange of hydroxide, oxide or water for HF, to give Te(VI) with 4 × fluoride, at a net charge of −1", "ligand": {"name": "fluoride", "as_a_neutral_molecule": "HF", "SMILES_without_its_movable_protons,_and_with_its_donors_numbered": "[F-:1]"}, "about": "An equilibrium in water at 25 °C and infinite dilution, of the sort that decides what wet etches, cleans and polishes dissolve and keep in solution. A complex here has one central atom, and is given in its lowest form found, with whatever number of bound waters that has. Ions and ligands are crossed to fill series, so many of these species would really precipitate, polymerise or react further, or form too slowly to be seen, and none of that is considered.", "series": ["Exchange of hydroxide, oxide or water for HF, to give M(VI) with 4 × fluoride, at a net charge of −1", "Exchange of hydroxide, oxide or water for L, with a charge of 0, to give Te(VI) with 4 × L, at a net charge of −1", "Exchange of hydroxide, oxide or water for HF, to give Te(VI) with n × fluoride, at a net charge of −1", "Exchange of hydroxide, oxide or water for HF, to give Te(VI) with 4 × fluoride, at a net charge of q"], "method": {"solvent": "There are two models of the water, both inside a continuum. The fuller one gives each solute 12 explicit outer waters, beyond any that are bound to its centre. The other has no outer waters. The continuum has no hydrogen bonds, and hydrates small or highly charged ions too weakly, so without outer waters a reaction that neutralises charge is often too favourable by many powers of ten.", "structures": "The learned potential OrbMol-v2, with a cheap continuum and corrections from DFT, searched the number of bound waters, the donors, the protons' places, the shape and the conformation. The lowest forms were then relaxed in B3LYP-D4 by PySCF, in C-PCM water with SMD's radii, with def2-SVP on H to F, def2-TZVP on heavier atoms (less the main groups' f functions), and diffuse functions on N, chalcogens and halogens. They were ranked by their free energy in ωB97M-V, the main method, less 8 kJ/mol for each bound water, which is our estimate of its gain from outer waters. The lowest was given outer waters, as were any close second and any likely form with one or two more bound waters, which may last only among outer ones. The lowest of those was then taken, by that method and the potential's vibrations, or by DFT's own where those were in doubt. It's used in every method. The model with no outer waters uses the form from which that cluster was begun, which needn't be its own lowest. Except under its clusters, a species is described below as it is with no outer waters.", "outer_waters": "The learned potential searched about 250 arrangements of the outer waters on that form, and B3LYP-D4 relaxed the whole of the likeliest cluster in which the solute keeps its protons and ligands. Its vibrations are from one-sided differences of DFT's forces, less the potential's estimate of their anharmonic error. A solute X has the chemical potential of X(H₂O)₁₂, less that of (H₂O)₁₂ at a twelfth of the liquid's concentration. One minimum so stands for the liquid's many arrangements. Bound waters may come off as it relaxes, which leaves more than 12 outer ones, and those further ones are subtracted at water's own chemical potential. The solute's conformation isn't searched again among the waters, so it may keep an inner hydrogen bond that they would really open. A free ligand, or an ion with only water's ligands, usually has the mean of two or three independent searches. Any CCSD(T) value with outer waters is ωB97M-V's, plus what CCSD(T) changes in the reaction without them, in which each proton is for this counted as H₃O⁺ less H₂O. There is none if a species has another form among the waters.", "free_energies": "All methods share the terms for nuclear motion: a rigid rotor with B3LYP-D4's unscaled harmonic vibrations, from differences of its forces, with Grimme's free-rotor entropy for modes under about 100 cm⁻¹. Small imaginary wavenumbers, which waters' nearly free turns often give, count as real. The terms include the spin's multiplicity and the symmetry number, which for a complex and its clusters is that of its donors on the nearest ideal polyhedron, halved if it's chiral and its ligand isn't. A linear complex has the whole molecule's, if that is larger. Other forms, conformers and orbital degeneracy aren't counted. Solutes are at 1 mol/L, and water is the pure liquid.", "energies": "Final energies are single points by PySCF, in the def2-TZVPD basis with density fitting, in SMD's continuum of water at 25 °C, with SMD18's radii for Br and I and at least 2 Å for each metal. Elements past Kr have def2's scalar-relativistic core potentials, and there is no other relativity, no spin–orbit coupling and no counterpoise correction. The second continuum is C-PCM, with 1.2 times the van der Waals radii (1.32 Å for H, and at least 2.4 Å for metals) and no surface tensions. The values in a vacuum are on the same structures. There most ions with two or more negative charges don't bind their last electrons, which only the basis holds in. CCSD(T) is a composite estimate of its basis limit in a vacuum, with ωB97M-V's solvation energy added: Hartree–Fock in quadruple zeta, MP2's correlation extrapolated from triple and quadruple zeta (both by PySCF), and Psi4's DLPNO-CCSD(T) less its local MP2 in triple zeta, with its normal cut-offs, but for a tight one on pairs and looser ones on triples. The bases are jun-cc-pV(n+d)Z for H, B to F and Al to Cl, cc-pwCVnZ for the d block, and aug-cc-pwCVnZ less its highest diffuse shell for the heavier p block, with core potentials from Cu on. The d block's outer cores and the heavier p block's d shells are correlated, and other cores are frozen. On 14 small reactions of ours, the local approximation was 0.014 eV (0.6% of their mean size) from canonical CCSD(T) on average, and at most 0.04 eV (3%), and bound every complex a little too weakly.", "water": "With outer waters, a water molecule's chemical potential is the step from (H₂O)₁₂ to (H₂O)₁₃, by the means of about 16 searches of each. Without them, it's that of one molecule in the continuum, at 55.34 mol/L.", "properties": "Charges, spins and Wiberg's bond orders are of ωB97M-V's orbitals in SMD, in intrinsic atomic orbitals that are built on the free atoms' Hartree–Fock orbitals. The frontier levels are that calculation's too, where the lowest empty one is often a diffuse state, and the dipole is about the centre of mass.", "tests": "Of 464 species that were searched again with twice the starts, 13 came out over 14 kJ/mol lower with outer waters, which is 2.5 powers of ten in a constant, and 13 as much higher. The largest fall was 25 kJ/mol. Of 925 searches of outer waters on ions that had several, 1 ended over 25 kJ/mol above their middle one, or the lower of two. Such a stray is left out, but wouldn't be noticed in a complex with a ligand, which nearly always has only one. In 189 reactions with no outer waters, ωB97M-V/def2-QZVPPD was 2.9 kJ/mol from the main method on average (4.2% of their free energies' mean size). In 189 reactions with no outer waters, ωB97M-V by Psi4 was 0.9 kJ/mol from the main method on average (1.3% of their free energies' mean size).", "runs": "The runs below include those on rival forms, whose warnings needn't apply to the forms that are used."}, "results": [{"model": "with 12 outer waters", "equation": "[TeOF₃(OH)₂]⁻ + HF ⇌ [TeOF₄(OH)]⁻ + H₂O", "known_error": "We found too few measured constants of this sort to check it. As a rough guide, this is the check of our binding constants. Against 553 binding constants that were measured, or follow from measured constants, ωB97M-V's values with 12 outer waters were 2.5 powers of ten off on average (50% of their mean size), with a mean error of +1.8.", "scatter": "Independent searches of one solute's outer waters scatter by about 6 kJ/mol, which here is a standard deviation of about 1.5 in the value.", "log₁₀ K of exchange": {"ωB97M-V": -1.3, "PBE0-D3(BJ)": -1.6, "r²SCAN-D4": -2.6, "CCSD(T)": -1.4}, "agreement": "The 4 methods agree in sign, and span 1.3, or 100% of ωB97M-V's value. They share the structures and the model of the water, whose errors aren't in that spread."}, {"model": "with no outer waters", "equation": "[TeOF₃(OH)₂]⁻ + HF ⇌ [TeOF₄(OH)]⁻ + H₂O", "known_error": "We found too few measured constants of this sort to check it. As a rough guide, this is the check of our binding constants. Against 553 binding constants that were measured, or follow from measured constants, ωB97M-V's values with no outer waters were 9.3 powers of ten off on average (185% of their mean size), with a mean error of +9.3.", "log₁₀ K of exchange": {"ωB97M-V": 3.3, "PBE0-D3(BJ)": 3.0, "r²SCAN-D4": 3.8, "LC-ωPBE-D3(BJ)": 3.4, "CCSD(T)": 3.2}, "agreement": "The 5 methods agree in sign, and span 0.8, or 24% of ωB97M-V's value. They share the structures and the model of the water, whose errors aren't in that spread.", "in_another_continuum": {"ωB97M-V in C-PCM": 3.2}}], "free_energy's_parts_kJ_per_mol": {"ωB97M-V energy in a vacuum": -49.0, "ωB97M-V SMD solvation": 19.5, "B3LYP-D4 nuclear motion, with spin and symmetry": 10.8, "total with no outer waters": -18.7, "ωB97M-V change to the model with outer waters": 26.0, "total with 12 outer waters": 7.3}, "species": [{"species": "[TeOF₃(OH)₂]⁻", "spin": "singlet", "coordination_number": 6, "shape": "octahedral", "opposite_each_other": ["F and F", "F and OH", "O and OH"], "bonds_to_the_centre": [{"donor": "F", "B3LYP-D4_lengths_Å": [1.959, 1.973, 1.978], "ωB97M-V_bond_orders": [0.45, 0.43, 0.43]}, {"donor": "O", "B3LYP-D4_lengths_Å": [1.831], "ωB97M-V_bond_orders": [1.02]}, {"donor": "OH", "B3LYP-D4_lengths_Å": [1.963, 1.968], "ωB97M-V_bond_orders": [0.62, 0.63]}], "ωB97M-V_charges_e": {"Te": 2.9, "F, on average": -0.63, "OH, on average": -0.46, "O": -1.08}, "most_positive_proton": {"on": "O", "ωB97M-V_charge_e": 0.419, "B3LYP-D4_bond_length_Å": 0.975}, "ωB97M-V_levels_eV": {"highest filled": -10.982, "lowest empty": -0.581}, "ωB97M-V_dipole_D": 7.44, "ωB97M-V_SMD_solvation_energy_kJ_per_mol": -269.0, "CCSD_T1_diagnostic": 0.016, "B3LYP-D4_zero_point_energy_kJ_per_mol": 93.0, "symmetry_number": 1, "searched": {"relaxations by the learned potential": 352, "constitutions ranked by DFT": 8, "forms that DFT began to relax": 9}, "its_clusters_with_outer_waters": [{"hydrogen_bonds_given_to_the_outer_waters": 2, "hydrogen_bonds_taken_from_them": 5, "ωB97M-V_charge_on_them_e": -0.08, "B3LYP-D4_bonds_to_the_centre_Å": {"F": [1.953, 1.96, 1.977], "O": [1.85], "OH": [1.94, 1.954]}, "ωB97M-V_chemical_potential_less_that_with_no_outer_waters_kJ_per_mol": 1.0}]}, {"species": "HF", "spin": "singlet", "most_positive_proton": {"on": "F", "ωB97M-V_charge_e": 0.511, "B3LYP-D4_bond_length_Å": 0.936}, "ωB97M-V_most_negative_donor's_charge_e": -0.51, "ωB97M-V_levels_eV": {"highest filled": -14.327, "lowest empty": 2.126}, "ωB97M-V_dipole_D": 2.17, "ωB97M-V_SMD_solvation_energy_kJ_per_mol": -17.9, "CCSD_T1_diagnostic": 0.01, "B3LYP-D4_zero_point_energy_kJ_per_mol": 23.4, "symmetry_number": 1, "searched": {"relaxations by the learned potential": 88, "constitutions ranked by DFT": 1, "forms that DFT began to relax": 1}, "its_clusters_with_outer_waters": [{"hydrogen_bonds_given_to_the_outer_waters": 1, "hydrogen_bonds_taken_from_them": 2, "ωB97M-V_charge_on_them_e": 0.17, "ωB97M-V_chemical_potential_less_that_with_no_outer_waters_kJ_per_mol": -12.1}, {"hydrogen_bonds_given_to_the_outer_waters": 1, "hydrogen_bonds_taken_from_them": 1, "ωB97M-V_charge_on_them_e": 0.16, "ωB97M-V_chemical_potential_less_that_with_no_outer_waters_kJ_per_mol": -9.1}, {"hydrogen_bonds_given_to_the_outer_waters": 1, "hydrogen_bonds_taken_from_them": 2, "ωB97M-V_charge_on_them_e": 0.17, "ωB97M-V_chemical_potential_less_that_with_no_outer_waters_kJ_per_mol": -8.6}]}, {"species": "[TeOF₄(OH)]⁻", "spin": "singlet", "coordination_number": 6, "shape": "octahedral", "opposite_each_other": ["F and F", "F and O", "F and OH"], "bonds_to_the_centre": [{"donor": "F", "B3LYP-D4_lengths_Å": [1.943, 1.949, 1.949, 1.953], "ωB97M-V_bond_orders": [0.48, 0.47, 0.47, 0.47]}, {"donor": "O", "B3LYP-D4_lengths_Å": [1.828], "ωB97M-V_bond_orders": [1.03]}, {"donor": "OH", "B3LYP-D4_lengths_Å": [1.952], "ωB97M-V_bond_orders": [0.64]}], "ωB97M-V_charges_e": {"Te": 2.95, "F, on average": -0.61, "O": -1.07, "OH": -0.44}, "most_positive_proton": {"on": "O", "ωB97M-V_charge_e": 0.425, "B3LYP-D4_bond_length_Å": 0.977}, "ωB97M-V_levels_eV": {"highest filled": -11.16, "lowest empty": -0.857}, "ωB97M-V_dipole_D": 3.28, "ωB97M-V_SMD_solvation_energy_kJ_per_mol": -236.6, "CCSD_T1_diagnostic": 0.0158, "B3LYP-D4_zero_point_energy_kJ_per_mol": 64.1, "symmetry_number": 1, "searched": {"relaxations by the learned potential": 352, "constitutions ranked by DFT": 5, "forms that DFT began to relax": 7}, "B3LYP-D4_harmonic_wavenumbers_cm⁻¹": "165 176 192 250 262 265 270 277 308 313 508 510 546 555 596 772 1055 3700", "B3LYP-D4_atoms_Å": "Te 0.000 0.000 0.000; F -1.481 1.257 0.059; F -1.164 -1.063 1.145; F 0.502 0.965 1.622; F 0.877 1.442 -0.975; O 1.434 -1.132 0.043; O -0.926 -0.602 -1.609; H -0.422 -1.346 -1.993", "its_clusters_with_outer_waters": [{"hydrogen_bonds_given_to_the_outer_waters": 1, "hydrogen_bonds_taken_from_them": 4, "ωB97M-V_charge_on_them_e": -0.1, "B3LYP-D4_bonds_to_the_centre_Å": {"F": [1.936, 1.943, 1.945, 1.95], "O": [1.847], "OH": [1.916]}, "ωB97M-V_chemical_potential_less_that_with_no_outer_waters_kJ_per_mol": 8.0}], "the_first_cluster's_B3LYP-D4_atoms_Å": "Te 0.000 0.000 0.000; F -1.614 0.596 -0.909; F -0.867 -1.739 -0.019; F -1.108 0.375 1.559; F 0.426 1.889 0.026; O 1.422 -0.532 1.052; O 0.691 -0.203 -1.776; H 1.532 -0.823 -1.831; O 2.289 4.294 -1.601; H 2.512 3.981 -0.695; H 1.947 3.501 -2.080; O 1.564 2.121 -3.166; H 1.236 1.347 -2.666; H 2.502 1.906 -3.388; O 2.464 -2.971 0.397; H 2.104 -2.094 0.685; H 3.330 -3.042 0.827; O 0.694 -1.964 3.391; H 0.621 -2.856 2.991; H 0.920 -1.393 2.627; O 4.265 1.739 -3.655; H 4.521 1.154 -2.907; H 4.534 2.645 -3.375; O 3.044 3.482 0.960; H 3.339 2.537 0.920; H 3.829 3.984 1.227; O 3.732 0.842 0.819; H 2.876 0.346 0.909; H 4.263 0.582 1.588; O 0.626 -4.401 1.916; H 1.318 -4.018 1.328; H 1.046 -5.166 2.336; O 2.710 -1.714 -2.057; H 2.694 -2.300 -1.264; H 3.509 -1.143 -1.925; O 4.774 0.002 -1.550; H 4.475 0.324 -0.662; H 5.660 -0.368 -1.415; O 4.765 4.337 -2.753; H 3.865 4.414 -2.340; H 4.774 4.994 -3.465; O 0.969 3.570 2.815; H 1.726 3.569 2.184; H 1.257 4.140 3.543"}], "run_times": ["a search by a learned potential (OrbMol-v2, with a cheap continuum), with single points by B3LYP-D4 in C-PCM water in PySCF, 4 runs (2 to 12 atoms): 18 to 88 s each on 8 vCPUs (AMD EPYC).", "relaxation of the likeliest forms by B3LYP-D4 in C-PCM water, in PySCF, 4 runs (2 to 9 atoms): 16 to 240 s each on 4 vCPUs (AMD EPYC).", "a search by a learned potential (OrbMol-v2, with a cheap continuum), with single points and forces by B3LYP-D4 in C-PCM water in PySCF, 2 runs (11 to 12 atoms): 73 to 104 s each on 8 vCPUs (AMD EPYC, Intel Xeon).", "vibrations by B3LYP-D4 in C-PCM water, in PySCF, 4 runs (2 to 9 atoms): 5 to 200 s each on 4 vCPUs (AMD EPYC, Intel Xeon).", "def2-TZVPD single points in PySCF, in four functionals in SMD water, and in ωB97M-V also in C-PCM and a vacuum, 10 runs (2 to 9 atoms): 9 to 293 s each on 4 vCPUs (AMD EPYC, Intel Xeon).", "a search of outer waters by a learned potential (OrbMol-v2, with a cheap continuum), 5 runs (38 to 45 atoms): 374 to 881 s each on 32 vCPUs (AMD EPYC, Intel Xeon).", "relaxation with outer waters by B3LYP-D4 in C-PCM water, in PySCF, 5 runs (38 to 45 atoms): 313 to 1,164 s each on 16 vCPUs (AMD EPYC, Intel Xeon).", "vibrations with outer waters by B3LYP-D4 in C-PCM water, in PySCF, 6 runs (38 to 45 atoms): 856 to 1,986 s each on 32 vCPUs (AMD EPYC, Intel Xeon).", "def2-TZVPD single points in PySCF, in three functionals in SMD water, 2 runs (44 to 45 atoms): 791 to 1,016 s each on 16 vCPUs (AMD EPYC).", "def2-TZVPD single points in PySCF, in three functionals in SMD water, 3 runs (38 atoms): 551 to 857 s each on 8 vCPUs (AMD EPYC, Intel Xeon).", "relaxation of the likeliest forms by B3LYP-D4 in C-PCM water, in PySCF (11 atoms): 36 s on 8 vCPUs (Intel Xeon)."]}